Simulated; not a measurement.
{"formula": "Ag3MnCl8", "space_group": "C2/m", "property": "electric field gradients and quadrupole couplings", "method": {"name": "r²SCAN+U+rVV10 (U = 1.7 eV on Mn)", "program": "dft", "known_error": "In our tests on 74 crystals, none a known magnet or with a U, 83 quadrupole couplings lay typically 10% from the measured ones, but small ones can be far off, and in four salts with nearly degenerate d orbitals Fe's Mössbauer splittings were mostly 1.6 to 3 times too large."}, "notes": ["The gradients are for atoms at rest. Vzz is the tensor's principal value of largest size. A coupling is the size of eQVzz/h, for the isotope's tabulated quadrupole moment Q (Stone, IAEA, INDC(NDS)-0833, 2021). A site's number counts its element's sites in the structure's order.", "The gradients are those of the magnetic state, whose order, uneven filling of the orbitals or slight distortion can give a site a gradient or an asymmetry that the structure's symmetry forbids. Where it makes a site's atoms differ, the largest is given. An NQR line leaves out the hyperfine field of that order, which would split it.", "The remaining notes are on the crystal's structure and ground state.", "r²SCAN+U+rVV10 can choose the wrong magnetic order, or give one to a crystal that really has none."], "caution": "Some of these results are doubtful; see the notes after them.", "structure": {"cell": {"a": 12.891, "b": 7.17, "c": 6.868, "beta": 117.37}, "sites": [["Ag", "2a", 0, 0, 0], ["Ag", "4f", 0.25, 0.25, 0.5], ["Mn", "2b", 0, 0.5, 0], ["Cl", "4i", 0.2613, 0, 0.2669], ["Cl", "4i", 0.2696, 0, 0.7729], ["Cl", "8j", 0.0079, 0.2459, 0.7592]], "relaxed_in": "r²SCAN+U+rVV10 (U = 1.7 eV on Mn)", "starting_structure": "a calculated one from the Alexandria database"}, "values": {"sites": {"Ag1": {"Vzz_1e21_V_per_m2": -5.55, "asymmetry": 0.15}, "Ag2": {"Vzz_1e21_V_per_m2": -6.92, "asymmetry": 0.16}, "Mn": {"Vzz_1e21_V_per_m2": 3.54, "asymmetry": 0.33, "isotope": "55Mn", "quadrupole_coupling_size_MHz": 28.2, "highest_NQR_line_MHz": 8.29}, "Cl1": {"Vzz_1e21_V_per_m2": -13.8, "asymmetry": 0.09, "Vzz_axis": "at 90° to its shortest bond (to Ag)", "isotope": "35Cl", "quadrupole_coupling_size_MHz": 27.2, "highest_NQR_line_MHz": 13.6}, "Cl2": {"Vzz_1e21_V_per_m2": -8.76, "asymmetry": 0.18, "Vzz_axis": "at 82° to its shortest bond (to Ag)", "isotope": "35Cl", "quadrupole_coupling_size_MHz": 17.3, "highest_NQR_line_MHz": 8.7}, "Cl3": {"Vzz_1e21_V_per_m2": 11.2, "asymmetry": 0.57, "Vzz_axis": "towards a neighbouring Ag", "isotope": "35Cl", "quadrupole_coupling_size_MHz": 22.2, "highest_NQR_line_MHz": 11.7}}}, "ground_state": {"method": "r²SCAN+U+rVV10", "program": "dft", "energy_above_hull_meV_per_atom": 18, "magnetic_order": "antiferromagnetic"}, "notes_on_the_results": {"notes": ["By Löwdin's projections, Cl1's p orbital along the axis of Vzz holds 1.96 electrons, and the two across it 1.74 each on average; Cl2's p orbital along the axis of Vzz holds 1.91 electrons, and the two across it 1.77 each on average; Cl3's p orbital along the axis of Vzz holds 1.72 electrons, and the two across it 1.90 each on average. These counts move charge from anions to cations, so they compare only between sites with like neighbours, and to about 0.03 electron. In our tests such counts followed large changes of a gradient, but not always those of about 10%.", "At Ag1, Ag2 and Mn, a coarser mesh of k-points may change the gradient by up to a quarter, or by 0.04 × 10²¹ V/m² where it is small.", "The remaining notes are on the crystal's structure and ground state.", "The electrons with a U may settle in several states, and this is the lowest that a search found in this cell.", "The crystal comes out as a metal with its U, which suits insulators: a U favours moments, and an order of charges or orbitals that would open a gap can be missed."]}, "run_times": {"this_property": ["r²SCAN+U+rVV10 single point with electric field gradients, 2 runs (24 atoms, spin-polarised): 3.1 min (192 k-points) and 4.0 min (375 k-points) on 16 vCPUs (Intel Xeon).", "r²SCAN+U+rVV10 single point (24 atoms, 192 k-points, spin-polarised): 2.3 min on 16 vCPUs (Intel Xeon).", "Together these used 2.5 vCPU-hours."]}}